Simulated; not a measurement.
{"formula": "Ta5W4", "space_group": "I4/mmm", "property": "relaxed structure and formation energy", "method": {"name": "r²SCAN", "program": "dft", "known_error": "On alloys and other crystals with few anions or none in our tests, it missed measured formation enthalpies by 0.05 eV per atom and volumes by 1.5% on average. Its competing phases and elements may have used one too. Put on one zero, their energies agreed within 0.13 meV per atom in nine of ten, but about one magnetic run in fifty ended in another state."}, "notes": ["A learned potential took the relaxation's first steps, and DFT finished it. No distortion of lower symmetry was looked for, except any that an order of spins or orbitals brings, so the crystal may be unstable against one.", "The values with spin–orbit coupling rest on a further run, with no atom moved. All the others leave it out.", "The hull is built from a list of measured and predicted phases of these elements, in the same method. Most of those were relaxed by a learned potential and then loosely by DFT, which in a few left the potential's cell as it was.", "In our tests the cohesive energies of 22 transition metals missed by 0.4 eV per atom on average, and a compound carries its elements' errors in proportion.", "The states at the Fermi level are averaged over about 0.1 eV.", "A label such as Ta1 counts that element's sites, in the structure's order.", "The formation energy is relative to bcc Ta and bcc W.", "Our list of phases has no other structure of this formula, so none was compared."], "structure": {"cell": {"a": 9.734, "c": 3.226}, "sites": [["Ta", "2a", 0, 0, 0], ["Ta", "8i", 0.3267, 0, 0], ["W", "8h", 0.3308, 0.3308, 0]], "relaxed_in": "r²SCAN", "before_relaxation": {"source": "a calculated one from the Alexandria database", "space_group": "I4/mmm", "cell": {"a": 9.77, "c": 3.243}, "sites": [["Ta", "2a", 0, 0, 0], ["Ta", "8i", 0.3275, 0, 0], ["W", "8h", 0.3312, 0.3312, 0]]}}, "values": {"formation_energy_eV_per_atom": -0.09, "energy_above_hull_meV_per_atom": 8, "cohesive_energy_eV_per_atom": 8.05, "band_gap_eV": 0.0, "states_at_fermi_level_per_eV_per_atom": 0.78, "unenhanced_sommerfeld_coefficient_mJ_per_K2_per_mol_of_atoms": 1.84, "density_g_per_cm3": 17.82, "volume_Å3_per_atom": 16.98, "magnetic_order": "none", "formation_energy_with_spin_orbit_eV_per_atom": -0.088, "band_gap_with_spin_orbit_eV": 0.0, "states_at_fermi_level_with_spin_orbit_per_eV_per_atom": 0.77, "dimensions_of_bonding": 3, "is_polar": false, "nearest_neighbours_Å": {"W–W": 2.75, "Ta–W": 2.77}, "neighbours": {"Ta1": "8 W at 2.83 Å and 6 Ta (4 at 3.18 and 2 at 3.23 Å)", "Ta2": "6 W (4 at 2.77 and 2 at 3.22 Å) and 8 Ta at 2.88 to 3.37 Å", "W": "6 W (2 at 2.75, 2 at 3.23 and 2 at 3.29 Å) and 8 Ta (4 at 2.77, 2 at 2.83 and 2 at 3.22 Å)"}, "lowest_mixture_of_other_formulas": [{"formula": "TaW", "space_group": "Imma", "share_of_atoms": 0.667, "formation_energy_eV_per_atom": -0.107, "structure_is_from": "OQMD"}, {"formula": "Ta2W", "space_group": "I4/mmm", "share_of_atoms": 0.333, "formation_energy_eV_per_atom": -0.079, "structure_is_from": "Alexandria"}], "energy_above_that_mixture_meV_per_atom": 8}, "notes_on_the_results": {"notes": ["The relaxed crystal is itself among the listed phases, one from Alexandria.", "No lower state came from starting with parallel or opposed spins."]}, "run_times": {"relaxation_and_ground_state": ["The learned potential PET-MAD, first guess at the structure, which DFT may not use (9 atoms): 12 s on 4 vCPUs (Intel Xeon).", "r²SCAN single point, 10 runs: from 5 s (9 atoms, 81 k-points, spin-polarised) to 49 s (9 atoms, 375 k-points, spin-polarised, light settings) on 4 vCPUs, summing to 3.4 min.", "r²SCAN single point, 3 runs (spin-polarised, light settings): from 8 s (9 atoms, 375 k-points) to 13 s (18 atoms, 160 k-points) on 16 vCPUs (Intel Xeon), summing to 32 s.", "r²SCAN relaxation, 2 runs (9 atoms): 23 s (375 k-points, 5 steps) and 23 s (648 k-points, 4 steps) on 4 vCPUs (Intel Xeon).", "r²SCAN single point with band energies (9 atoms, 375 k-points, bands at 150 k-points): 25 s on 4 vCPUs (Intel Xeon 6975P-C).", "r²SCAN single point with density of states (9 atoms, 135 k-points, 1,080-point k-mesh for the density of states): 15 s on 4 vCPUs (AMD EPYC 9R45).", "r²SCAN+SOC single point with density of states (9 atoms, 135 k-points, 1,080-point k-mesh for the density of states): 12 s on 16 vCPUs (AMD EPYC).", "Together these used 32 vCPU-minutes."]}}